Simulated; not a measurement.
{"formula": "C6H6CrN4S2", "space_group": "P2_12_12_1", "property": "electric field gradients and quadrupole couplings", "method": {"name": "r²SCAN+rVV10", "program": "dft", "known_error": "In our tests on 74 crystals, none a known magnet or with a U, 83 quadrupole couplings lay typically 10% from the measured ones, but small ones can be far off, and in four salts with nearly degenerate d orbitals Fe's Mössbauer splittings were mostly 1.6 to 3 times too large."}, "notes": ["The gradients are for atoms at rest. Vzz is the tensor's principal value of largest size. A coupling is the size of eQVzz/h, for the isotope's tabulated quadrupole moment Q (Stone, IAEA, INDC(NDS)-0833, 2021). A site's number counts its element's sites in the structure's order.", "The gradients are those of the magnetic state, whose order, uneven filling of the orbitals or slight distortion can give a site a gradient or an asymmetry that the structure's symmetry forbids. Where it makes a site's atoms differ, the largest is given. An NQR line leaves out the hyperfine field of that order, which would split it.", "Our tests had no ²H, and no ¹⁴N in a molecule. Where water or a CH₃, NH₃ or NH₄ group turns, a measured coupling is an average, and can be far smaller.", "The remaining notes are on the crystal's structure and ground state.", "Without a U, the gap in r²SCAN+rVV10 of a compound with moments on an open d shell can be several times too narrow.", "r²SCAN+rVV10 can choose the wrong magnetic order, or give one to a crystal that really has none."], "values": {"sites": {"Cr": {"Vzz_1e21_V_per_m2": 0.54, "asymmetry": 0.69, "isotope": "53Cr", "quadrupole_coupling_size_MHz": 1.96, "highest_NQR_line_MHz": 1.05}, "C1": {"Vzz_1e21_V_per_m2": -3.15, "asymmetry": 0.04}, "C2": {"Vzz_1e21_V_per_m2": 2.2, "asymmetry": 0.04}, "C3": {"Vzz_1e21_V_per_m2": -3.98, "asymmetry": 0.02}, "C4": {"Vzz_1e21_V_per_m2": 2.27, "asymmetry": 0.17}, "C5": {"Vzz_1e21_V_per_m2": -3.1, "asymmetry": 0.02}, "C6": {"Vzz_1e21_V_per_m2": -3.98, "asymmetry": 0.01}, "N1": {"Vzz_1e21_V_per_m2": -2.49, "asymmetry": 0.14, "Vzz_axis": "towards a neighbouring C", "isotope": "14N", "quadrupole_coupling_size_MHz": 1.23, "highest_NQR_line_MHz": 0.965}, "N2": {"Vzz_1e21_V_per_m2": -2.49, "asymmetry": 0.2, "Vzz_axis": "towards a neighbouring C", "isotope": "14N", "quadrupole_coupling_size_MHz": 1.23, "highest_NQR_line_MHz": 0.984}, "N3": {"Vzz_1e21_V_per_m2": -5.29, "asymmetry": 0.08, "Vzz_axis": "towards a neighbouring C", "isotope": "14N", "quadrupole_coupling_size_MHz": 2.61, "highest_NQR_line_MHz": 2.01}, "N4": {"Vzz_1e21_V_per_m2": -5.23, "asymmetry": 0.03, "Vzz_axis": "towards a neighbouring C", "isotope": "14N", "quadrupole_coupling_size_MHz": 2.58, "highest_NQR_line_MHz": 1.96}, "H1": {"Vzz_1e21_V_per_m2": 2.73, "asymmetry": 0.04, "isotope": "2H", "quadrupole_coupling_size_MHz": 0.189, "highest_NQR_line_MHz": 0.143}, "H2": {"Vzz_1e21_V_per_m2": 2.7, "asymmetry": 0.02, "isotope": "2H", "quadrupole_coupling_size_MHz": 0.187, "highest_NQR_line_MHz": 0.141}, "H3": {"Vzz_1e21_V_per_m2": 2.72, "asymmetry": 0.05, "isotope": "2H", "quadrupole_coupling_size_MHz": 0.188, "highest_NQR_line_MHz": 0.144}, "H4": {"Vzz_1e21_V_per_m2": 2.71, "asymmetry": 0.03, "isotope": "2H", "quadrupole_coupling_size_MHz": 0.187, "highest_NQR_line_MHz": 0.142}, "H5": {"Vzz_1e21_V_per_m2": 2.65, "asymmetry": 0.05, "isotope": "2H", "quadrupole_coupling_size_MHz": 0.183, "highest_NQR_line_MHz": 0.14}, "H6": {"Vzz_1e21_V_per_m2": 2.68, "asymmetry": 0.04, "isotope": "2H", "quadrupole_coupling_size_MHz": 0.185, "highest_NQR_line_MHz": 0.14}, "S1": {"Vzz_1e21_V_per_m2": 20.2, "asymmetry": 0.19, "isotope": "33S", "quadrupole_coupling_size_MHz": 34.0, "highest_NQR_line_MHz": 17.1}, "S2": {"Vzz_1e21_V_per_m2": 20.2, "asymmetry": 0.16, "isotope": "33S", "quadrupole_coupling_size_MHz": 34.0, "highest_NQR_line_MHz": 17.1}}}, "structure": {"cell": {"a": 8.84, "b": 8.933, "c": 12.317}, "sites": [["Cr", "4a", 0.0959, 0.1535, 0.125], ["C", "4a", 0.0506, 0.3314, 0.366], ["C", "4a", 0.0683, 0.5688, 0.8793], ["C", "4a", 0.077, 0.9965, 0.6225], ["C", "4a", 0.2024, 0.3679, 0.6328], ["C", "4a", 0.2305, 0.7958, 0.3823], ["C", "4a", 0.2388, 0.4824, 0.126], ["N", "4a", 0.0022, 0.952, 0.129], ["N", "4a", 0.1066, 0.7492, 0.3738], ["N", "4a", 0.1933, 0.3617, 0.1223], ["N", "4a", 0.1949, 0.9421, 0.6246], ["H", "4a", 0.0716, 0.6474, 0.9472], ["H", "4a", 0.0856, 0.6305, 0.8037], ["H", "4a", 0.0864, 0.3719, 0.6634], ["H", "4a", 0.1579, 0.4856, 0.8891], ["H", "4a", 0.2018, 0.315, 0.5526], ["H", "4a", 0.2267, 0.6978, 0.1876], ["S", "4a", 0.0973, 0.1469, 0.8962], ["S", "4a", 0.1242, 0.1657, 0.3592]], "relaxed_in": "r²SCAN+rVV10", "starting_structure": "a measured one from the Crystallography Open Database"}, "ground_state": {"method": "r²SCAN+rVV10", "program": "dft", "energy_above_hull_meV_per_atom": 267, "magnetic_order": "antiferromagnetic"}, "notes_on_the_results": {"notes": ["By Löwdin's projections, N1's p orbital along the axis of Vzz holds 1.41 electrons, and the two across it 1.28 each on average; N3's p orbital along the axis of Vzz holds 1.45 electrons, and the two across it 1.18 each on average; N4's p orbital along the axis of Vzz holds 1.45 electrons, and the two across it 1.18 each on average. These counts move charge from anions to cations, so they compare only between sites with like neighbours, and to about 0.03 electron. In our tests such counts followed large changes of a gradient, but not always those of about 10%.", "The remaining notes are on the crystal's structure and ground state.", "Its volume ends 8% smaller than in the measured structure from which it began. The calculation leaves out thermal and zero-point expansion."]}, "run_times": {"this_property": ["r²SCAN+rVV10 single point with electric field gradients (76 atoms, 36 k-points, spin-polarised): 2.5 min on 16 vCPUs (AMD EPYC).", "r²SCAN+rVV10 single point (76 atoms, 36 k-points, spin-polarised): 3.0 min on 16 vCPUs (AMD EPYC).", "Together these used 88 vCPU-minutes."]}}